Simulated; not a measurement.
{"material": "amorphous SiO₂/largely crystalline HfO₂ with an oxide layer of 75% Eu and 25% Pr", "family": "dipole layers between amorphous silica and largely crystalline hafnia", "design": {"dopant": "Eu", "codopant": "Pr", "share": 25}, "added_cations_1e14_per_cm2": {"Eu": 5.44, "Pr": 1.81}, "method": "Learned potentials made this structure. NEP89 quenched the two films, and PET-MAD relaxed them, and then, with every mass set to 25 u, melted the middle of the stack at 5000 K, held it at 3200 K for 4.5 ps, cooled it to 1400 K in 9 ps and then to 100 K, and relaxed it. r²SCAN in VASP at 420 eV (PAW, Γ point, dipole correction) then relaxed it for up to 12 steps, towards 0.12 eV/Å. Atoms tagged 0 stayed where the potentials put them, and those tagged 2 moved as one body. A threshold shift is the vacuum step of a blank, which is the same stack with a layer of HfO₂, less this stack's. The learned potential is poor for open 4f shells, so it melted Y in place of Eu, and only the DFT relaxation tells the two apart. There Eu is trivalent, with its 4f electrons held in the core, so their levels are left out of the gap. The learned potential is poor for open 4f shells, so it melted La in place of Pr, and only the DFT relaxation tells the two apart. There Pr is trivalent, with its 4f electrons held in the core, so their levels are left out of the gap. Our DFT code has no PAW file of Eu, Gd or Yb with 4f in the core, so VASP calculated these cells. The undoped ones are our DFT code's.", "check_against_measurements": "This method missed its check: for six elements, differences between mean shifts were 0.32 V off, where 0.25 was allowed and predicting no change gives 0.44. That supports a large change's direction, and not its size. The other quantities are unchecked. No measured shift was compared for Eu. No measured shift was compared for Pr.", "limits": "There is no silicon channel, gate metal or fixed charge, and the layer was put at the interface by hand. The potentials have no explicit long-range electrostatics. PET-MAD's energies favour large dipoles more than r²SCAN's do, so it probably exaggerates differences between layers. The slab's free faces can set its gap. The melt's height is fixed by an assumed volume for each oxide, which the added thickness mostly repeats.", "note": "This is one small glass. Its step scatters from glass to glass by 0.6 to 1.2 V, depending on the layer, so only the mean of many is a prediction. A state's shares are of its weight inside VASP's PAW spheres, and another division would give other shares.", "caution": "Some of these results are doubtful; see the notes after them.", "zero_of_the_shifts": "The blank only adds HfO₂ to HfO₂, which should shift nothing, yet its vacuum step lies 0.26 ± 0.05 V from that of the stack with no layer, for an unknown cause. So the zero of these shifts is unsure by about that much, and those from the blank were mostly more negative than the measured ones.", "threshold_shift_of_all_cells_V": {"mean": -0.383, "standard_error": 0.066, "cells": 128, "mean_from_the_stack_with_no_layer": -0.118}, "r2SCAN": {"vacuum_step_hafnia_less_silica_eV": -1.736, "slab_gap_eV": 4.075, "highest_filled_state_shares": {"Si": 0.0, "O": 0.9, "Hf": 0.03, "Eu": 0.05, "Pr": 0.02}, "lowest_empty_state_shares": {"Si": 0.0, "O": 0.14, "Hf": 0.86, "Eu": 0.0, "Pr": 0.0}, "threshold_shift_V": -0.286, "largest_force_left_eV_per_angstrom": 0.157, "dopants": {"Eu": {"effective_coordination_number": 5.74, "oxygen_bond_angstrom": 2.331, "share_of_its_oxygens_on_Si": 0.54, "share_of_its_oxygens_on_Hf": 0.5}, "Pr": {"effective_coordination_number": 5.67, "oxygen_bond_angstrom": 2.419, "share_of_its_oxygens_on_Si": 0.36, "share_of_its_oxygens_on_Hf": 0.64}}, "Si_O_Si_bridges": 41, "oxygens_on_one_Si": 14, "O_O_bonds": 0}, "structure_from_the_learned_potentials": {"cell_angstrom": [10.5, 10.5, 29.0], "elements": "Si O Si O Si O Si Si O O O Si O Si O O O Si O O O O Si O Si O O O O Si O O O O O O Si Si Si Si Si O O O O O Si O O O O O O O O O Si O O O Si Si O O O Si O Si O O Si Si O O Hf Hf O O Hf O Hf O O O O Hf Hf O Hf O Hf O O Hf O O O O O Hf O Hf O O O O Hf O O O O Hf O O Hf O O Hf Hf O O Hf O Hf Hf O Hf O O O Hf O O O Hf O O O O O O Hf Hf O Eu O O Eu O O Eu Eu O O Eu O Pr O Eu O O Pr O O", "tags": "01010000111111011111110110011001001011101000011110000010000101001101001012122112212112211222111221112121111122121111221112221212122122122212122211111111111111111111", "positions_angstrom": [[3.743, 9.258, 7.152], [4.054, 4.253, 10.55], [0.996, 9.025, 6.31], [3.078, 1.817, 10.542], [5.669, 6.847, 7.318], [3.729, 0.395, 7.365], [1.188, 6.043, 5.991], [9.689, 3.949, 5.759], [6.862, 4.016, 13.087], [2.177, 5.596, 11.782], [5.348, 7.688, 15.989], [8.693, 1.222, 9.201], [1.496, 7.679, 10.191], [9.993, 3.405, 10.713], [6.398, 7.084, 8.743], [8.242, 1.521, 16.6], [4.173, 0.98, 13.509], [9.297, 2.729, 16.67], [0.193, 4.524, 9.795], [8.076, 6.365, 12.909], [2.195, 2.523, 14.975], [8.731, 0.055, 10.334], [3.985, 4.706, 6.112], [8.55, 1.225, 12.687], [3.62, 2.346, 14.183], [5.349, 4.508, 5.186], [6.988, 3.467, 7.02], [8.82, 2.657, 9.936], [6.731, 10.383, 15.094], [10.188, 5.199, 8.425], [9.614, 4.097, 7.387], [9.0, 9.045, 12.602], [8.946, 6.193, 8.709], [3.477, 3.138, 6.35], [9.306, 4.057, 12.06], [4.702, 2.614, 8.432], [3.654, 4.925, 11.982], [8.913, 7.514, 12.048], [4.409, 2.705, 10.078], [4.295, 1.884, 7.048], [7.841, 4.886, 12.17], [2.595, 9.152, 6.002], [4.532, 5.652, 7.362], [8.241, 4.316, 5.054], [0.747, 9.041, 7.921], [0.58, 2.305, 11.214], [1.456, 7.061, 11.701], [8.117, 7.708, 10.646], [10.357, 6.837, 11.957], [8.18, 1.117, 6.016], [0.695, 7.567, 5.644], [9.844, 1.242, 8.025], [0.072, 10.287, 5.822], [0.232, 5.026, 5.173], [1.546, 10.316, 10.099], [2.716, 5.594, 5.587], [6.854, 4.629, 5.868], [5.634, 1.477, 6.235], [7.288, 1.22, 8.426], [5.669, 2.214, 10.91], [9.772, 1.103, 6.374], [8.202, 10.337, 11.887], [5.046, 8.304, 6.815], [3.22, 8.6, 8.545], [7.376, 5.247, 10.631], [7.653, 6.53, 9.631], [6.85, 6.189, 6.378], [1.747, 8.939, 9.22], [0.929, 5.877, 7.602], [10.278, 2.436, 5.575], [1.764, 1.077, 11.12], [7.044, 1.832, 6.93], [7.226, 9.797, 17.672], [3.089, 3.118, 21.933], [5.944, 8.255, 17.818], [1.84, 6.61, 23.52], [5.943, 4.864, 23.944], [9.521, 8.385, 20.207], [3.409, 10.199, 19.7], [0.693, 4.86, 23.946], [1.84, 3.112, 23.52], [7.322, 1.408, 19.425], [8.338, 3.111, 21.934], [7.207, 6.61, 18.001], [1.48, 9.701, 19.231], [9.752, 8.36, 22.416], [7.09, 3.112, 23.52], [10.101, 0.248, 14.907], [3.55, 3.07, 19.66], [0.696, 8.36, 23.94], [4.502, 8.364, 22.415], [5.617, 10.114, 22.13], [3.662, 3.638, 13.096], [5.838, 5.015, 18.025], [1.97, 7.142, 18.525], [0.695, 1.362, 23.943], [8.337, 6.615, 21.933], [9.808, 1.507, 20.198], [9.439, 4.863, 20.357], [8.528, 9.944, 15.922], [3.136, 4.866, 23.892], [8.327, 6.598, 19.782], [0.366, 6.608, 22.13], [4.522, 9.792, 18.079], [4.068, 8.331, 20.312], [2.349, 4.184, 18.499], [8.102, 10.008, 19.643], [6.948, 8.386, 19.796], [0.368, 3.112, 22.129], [3.087, 10.111, 21.932], [0.317, 2.292, 17.215], [9.753, 4.86, 22.417], [9.518, 3.43, 15.24], [1.038, 8.471, 16.388], [0.514, 0.97, 18.748], [9.658, 10.064, 18.059], [8.387, 1.366, 23.891], [1.839, 10.11, 23.517], [0.32, 8.257, 18.2], [4.464, 1.306, 20.337], [4.561, 6.615, 18.256], [9.753, 1.363, 22.416], [5.945, 1.362, 23.945], [7.089, 6.613, 23.519], [8.266, 3.218, 19.811], [3.137, 8.362, 23.89], [3.273, 6.574, 19.831], [3.137, 1.364, 23.885], [6.958, 4.732, 19.69], [8.384, 4.863, 23.888], [4.502, 4.864, 22.416], [4.274, 4.882, 20.311], [8.388, 8.363, 23.892], [8.337, 10.114, 21.934], [1.89, 4.042, 16.549], [5.616, 3.113, 22.131], [3.088, 6.613, 21.933], [5.946, 8.365, 23.942], [6.674, 4.798, 16.261], [0.364, 10.111, 22.13], [3.295, 9.084, 15.091], [4.505, 1.362, 22.414], [7.091, 10.113, 23.521], [5.616, 6.614, 22.128], [6.25, 1.785, 12.851], [6.621, 10.156, 12.136], [9.682, 6.634, 18.293], [3.014, 7.335, 16.437], [4.94, 2.724, 15.116], [0.644, 5.422, 16.24], [1.368, 9.468, 14.28], [8.905, 5.869, 16.38], [8.714, 7.998, 15.843], [2.008, 8.049, 12.816], [10.352, 2.02, 13.66], [2.414, 1.496, 18.966], [5.928, 1.292, 17.09], [3.457, 5.174, 15.93], [5.273, 4.894, 14.579], [4.986, 3.166, 18.239], [1.515, 0.63, 12.669], [5.175, 9.046, 13.958], [4.63, 5.97, 12.734], [8.76, 3.73, 17.85]]}, "structure_after_r2SCAN": {"cell_angstrom": [10.5, 10.5, 29.0], "elements": "Si O Si O Si O Si Si O O O Si O Si O O O Si O O O O Si O Si O O O O Si O O O O O O Si Si Si Si Si O O O O O Si O O O O O O O O O Si O O O Si Si O O O Si O Si O O Si Si O O Hf Hf O O Hf O Hf O O O O Hf Hf O Hf O Hf O O Hf O O O O O Hf O Hf O O O O Hf O O O O Hf O O Hf O O Hf Hf O O Hf O Hf Hf O Hf O O O Hf O O O Hf O O O O O O Hf Hf O Eu O O Eu O O Eu Eu O O Eu O Pr O Eu O O Pr O O", "tags": "01010000111111011111110110011001001011101000011110000010000101001101001012122112212112211222111221112121111122121111221112221212122122122212122211111111111111111111", "positions_angstrom": [[3.743, 9.258, 7.152], [4.191, 4.275, 10.429], [0.996, 9.025, 6.31], [3.158, 1.841, 10.485], [5.669, 6.847, 7.318], [3.729, 0.395, 7.365], [1.188, 6.043, 5.991], [9.689, 3.949, 5.759], [7.012, 4.036, 13.04], [2.246, 5.539, 11.641], [5.523, 7.942, 15.691], [8.699, 1.227, 9.181], [1.453, 7.638, 10.108], [10.039, 3.386, 10.64], [6.398, 7.084, 8.743], [8.369, 1.847, 16.294], [4.265, 1.07, 13.401], [9.437, 3.038, 16.406], [0.234, 4.529, 9.766], [8.2, 6.378, 12.92], [2.332, 2.708, 14.808], [8.836, 0.028, 10.256], [3.985, 4.706, 6.112], [8.742, 1.22, 12.594], [3.764, 2.47, 14.044], [5.349, 4.508, 5.186], [6.988, 3.467, 7.02], [8.818, 2.664, 9.918], [6.789, 10.711, 14.859], [10.188, 5.199, 8.425], [9.614, 4.097, 7.387], [9.248, 9.06, 12.498], [8.946, 6.193, 8.709], [3.477, 3.138, 6.35], [9.425, 4.058, 12.012], [4.702, 2.614, 8.432], [3.776, 4.99, 11.82], [9.023, 7.515, 12.012], [4.51, 2.701, 10.062], [4.295, 1.884, 7.048], [7.981, 4.909, 12.137], [2.595, 9.152, 6.002], [4.532, 5.652, 7.362], [8.241, 4.316, 5.054], [0.747, 9.041, 7.921], [0.651, 2.298, 11.067], [1.515, 6.992, 11.598], [8.163, 7.717, 10.648], [10.425, 6.753, 11.914], [8.18, 1.117, 6.016], [0.695, 7.567, 5.644], [9.844, 1.242, 8.025], [0.072, 10.287, 5.822], [0.232, 5.026, 5.173], [1.609, 10.304, 10.066], [2.716, 5.594, 5.587], [6.854, 4.629, 5.868], [5.634, 1.477, 6.235], [7.288, 1.22, 8.426], [5.749, 2.186, 10.905], [9.772, 1.103, 6.374], [8.374, 10.33, 11.82], [5.046, 8.304, 6.815], [3.22, 8.6, 8.545], [7.446, 5.268, 10.635], [7.666, 6.552, 9.626], [6.85, 6.189, 6.378], [1.749, 8.925, 9.201], [0.929, 5.877, 7.602], [10.278, 2.436, 5.575], [1.85, 1.098, 11.026], [7.044, 1.832, 6.93], [7.403, 10.056, 17.4], [3.358, 3.423, 21.584], [6.082, 8.526, 17.508], [2.109, 6.915, 23.17], [6.212, 5.169, 23.594], [9.749, 8.676, 19.906], [3.62, 10.508, 19.372], [0.963, 5.166, 23.597], [2.11, 3.417, 23.17], [7.572, 1.701, 19.134], [8.607, 3.416, 21.584], [7.344, 6.916, 17.704], [1.702, 10.014, 18.936], [10.021, 8.665, 22.066], [7.359, 3.418, 23.171], [10.241, 0.5, 14.808], [3.736, 3.368, 19.355], [0.965, 8.666, 23.59], [4.772, 8.669, 22.066], [5.886, 10.419, 21.781], [3.821, 3.745, 12.96], [6.025, 5.3, 17.791], [2.101, 7.399, 18.351], [0.965, 1.668, 23.593], [8.606, 6.92, 21.584], [10.08, 1.839, 19.874], [9.69, 5.166, 20.033], [8.601, 10.232, 15.667], [3.406, 5.171, 23.542], [8.499, 6.863, 19.452], [0.635, 6.914, 21.781], [4.736, 10.133, 17.76], [4.316, 8.641, 19.967], [2.49, 4.466, 18.253], [8.309, 10.284, 19.34], [7.175, 8.663, 19.504], [0.637, 3.418, 21.78], [3.356, 10.417, 21.582], [0.469, 2.581, 16.92], [10.022, 5.165, 22.067], [9.698, 3.8, 15.013], [1.022, 8.632, 16.202], [0.724, 1.243, 18.416], [9.832, 10.351, 17.803], [8.656, 1.671, 23.542], [2.108, 10.416, 23.167], [0.488, 8.534, 18.052], [4.674, 1.608, 20.004], [4.724, 6.899, 17.934], [10.022, 1.668, 22.066], [6.214, 1.667, 23.596], [7.358, 6.918, 23.169], [8.52, 3.516, 19.509], [3.407, 8.668, 23.541], [3.51, 6.875, 19.528], [3.406, 1.669, 23.535], [7.207, 5.037, 19.408], [8.653, 5.169, 23.539], [4.772, 5.169, 22.067], [4.522, 5.18, 19.972], [8.657, 8.668, 23.542], [8.606, 10.419, 21.585], [2.02, 4.247, 16.319], [5.886, 3.418, 21.782], [3.357, 6.918, 21.584], [6.215, 8.67, 23.593], [6.887, 5.013, 16.068], [0.633, 10.416, 21.78], [3.25, 9.201, 14.878], [4.774, 1.668, 22.065], [7.36, 10.418, 23.171], [5.886, 6.92, 21.779], [6.461, 1.818, 12.9], [6.808, 10.096, 12.08], [9.808, 6.948, 17.962], [2.989, 7.417, 16.154], [5.097, 2.83, 14.966], [0.979, 5.775, 15.919], [1.274, 9.471, 14.057], [9.083, 6.19, 15.979], [8.774, 8.321, 15.384], [2.11, 7.981, 12.678], [10.578, 2.234, 13.532], [2.628, 1.79, 18.621], [6.094, 1.57, 16.905], [3.666, 5.248, 15.771], [5.44, 5.088, 14.387], [5.171, 3.466, 17.978], [1.645, 0.709, 12.581], [5.185, 9.274, 13.778], [4.732, 6.1, 12.492], [8.972, 4.038, 17.598]]}, "notes_on_the_results": {"known_limit": "Where our DFT code holds a lanthanide's 4f shell in the core, it uses pslibrary's PAW files with an added f projector. That projector was set by agreement with VASP, so a repeat in VASP isn't wholly independent. "}, "run_times": ["melt and quench of 2 cells with the learned potential PET-MAD, 64 runs (164 atoms): 2,054 to 5,279 s each on 4 vCPUs (AMD EPYC, Intel Xeon).", "r²SCAN relaxation in VASP, 128 runs (164 atoms): 1,186 to 5,922 s each on 16 vCPUs (AMD EPYC, Intel Xeon).", "HSE06 single point in VASP, 4 runs (164 atoms): 1,214 to 2,394 s each on 16 vCPUs (AMD EPYC)."]}